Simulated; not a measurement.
{"formula": "AgMgAsO4", "space_group": "I-4", "property": "dielectric response", "method": {"name": "r²SCAN perturbation theory, at 0 K", "program": "dft", "known_error": "In our tests against measurements, in r²SCAN, electronic permittivities under 5, in transition metals' compounds, were typically 10% off (4 crystals), and static ones under 20 were 4% off (85, mostly measured at room temperature)."}, "notes": ["The indices and the reflectance, at normal incidence, hold well below the gap and above the vibrations, and the polarisability is by Clausius and Mossotti's relation. A single permittivity is a mean over directions, and the single index and the reflectance follow from the mean electronic permittivity. The principal indices are listed lowest first, and the birefringence is their spread.", "Tensors have x along a and y in the plane of a and b, and a Born tensor is that of the atom at its site's listed position, with a row for each direction of the field.", "The listed frequencies are harmonic, at Γ and transverse, with each degenerate set given once. Stability away from Γ wasn't calculated.", "The static permittivity is for a cell that keeps its shape, so it leaves out any part from a piezoelectric strain.", "The remaining notes are on the crystal's structure and ground state.", "r²SCAN puts Cu's and Ag's filled d levels too high, so such a compound's gap is typically 0.8 to 1.5 eV too narrow, and can close."], "structure": {"cell": {"a": 5.25, "c": 7.857}, "sites": [["Ag", "2a", 0, 0, 0], ["Mg", "2b", 0, 0, 0.5], ["As", "2c", 0, 0.5, 0.25], ["O", "8g", 0.1494, 0.2806, 0.3713]], "relaxed_in": "r²SCAN", "starting_structure": "a calculated one from the Alexandria database"}, "values": {"static_permittivity": 6.27, "electronic_permittivity": 2.86, "ionic_permittivity": 3.41, "refractive_index": 1.69, "principal_refractive_indices": [1.688, 1.688, 1.699], "birefringence": 0.01, "reflectance_below_the_gap": 0.066, "electronic_polarisability_Å3_per_formula_unit": 9.9, "static_permittivity_tensor": [[5.51, 0, 0], [0, 5.51, 0], [0, 0, 7.78]], "electronic_permittivity_tensor": [[2.85, 0, 0], [0, 2.85, 0], [0, 0, 2.89]], "born_charges_e": [{"site": "Ag", "mean": 1.27, "tensor": [[1.31, 0.19, 0], [-0.19, 1.31, 0], [0, 0, 1.18]]}, {"site": "Mg", "mean": 2.04, "tensor": [[2.07, -0.23, 0], [0.23, 2.07, 0], [0, 0, 1.97]]}, {"site": "As", "mean": 3.27, "tensor": [[3.13, -0.25, 0], [0.25, 3.13, 0], [0, 0, 3.55]]}, {"site": "O", "mean": -1.64, "tensor": [[-1.5, 0.11, -0.41], [-0.04, -1.76, 0.46], [-0.36, 0.44, -1.68]]}], "infrared_active_frequencies_cm-1": [69, 89, 174, 299, 337, 346, 472, 498, 822, 839], "permittivity_that_each_adds": [0.79, 0.73, 0.03, 0.62, 0.28, 0.07, 0.0, 0.53, 0.15, 0.21], "other_optical_frequencies_cm-1": [302, 363, 849], "highest_polar_longitudinal_frequency_cm-1": 892}, "ground_state": {"method": "r²SCAN", "program": "dft", "energy_above_hull_meV_per_atom": 55, "magnetic_order": "none"}, "notes_on_the_results": {"notes": ["Of the 3.41 that the ions add to the mean permittivity, 0.79 comes from the vibration at 69 cm⁻¹ (kinetic energy 60% Ag, 17% O and 16% As), 0.73 from that at 89 cm⁻¹ (47% Ag, 34% O and 18% As) and 0.62 from that at 299 cm⁻¹ (51% O and 49% Mg). The polar vibrations' mean frequency, weighted by what each adds and taken over inverse squares, is 112 cm⁻¹.", "The lowest optical vibration's kinetic energy is 60% Ag, 17% O and 16% As, and the highest one's 100% O."]}, "run_times": {"this_property": ["r²SCAN DFPT Γ-point phonons, permittivity and Born charges with their ground state (7 atoms, 5×5×5 k-mesh, further k-points of its own for the field's response): 15 s on 16 vCPUs (AMD EPYC)."]}}